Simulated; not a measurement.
{"formula": "YPd3", "space_group": "Pm-3m", "property": "surface energy and work function", "of": {"face": "(1 1 0)", "terminations": ["2 Pd, with YPd at 1.45 Å beneath it as cut", "YPd, with 2 Pd at 1.45 Å beneath it as cut"]}, "method": {"name": "r²SCAN on a slab", "program": "dft", "known_error": "In our r²SCAN tests, work functions were 0.2 eV too low on average and up to 0.7 (37 faces of 16 crystals), and five elements' mean surface energies within 21% of measurement; compounds' are untested."}, "notes": ["The surface stress is rough: in our test on one face of a metal, it went from 0.8 to 1.9 N/m with the mesh and the thickness.", "The cut breaks 25.3 Pd–Pd (2.90 Å) and 25.3 Y–Pd (2.90 Å) bonds per nm², for the two new faces together.", "The slab's two sides differ, so its energy and stress are their means, and any pair of numbers is in the order of the terminations.", "The slab is bare and stoichiometric. A learned potential (PET-OMat) chose its cut and starting positions, from which r²SCAN relaxed it, with its middle held. A reconstruction may have been missed, and no other thickness was tried."], "structure": {"cell": {"a": 4.095}, "sites": [["Y", "1a", 0, 0, 0], ["Pd", "3c", 0, 0.5, 0.5]], "relaxed_in": "r²SCAN", "starting_structure": "a measured one from the Crystallography Open Database", "slab": {"atoms": 20, "thickness_A": 14.5, "surface_cell": {"a": 4.1, "b": 5.79, "gamma": 90.0}}}, "values": {"mean_surface_energy_J_per_m2": 1.68, "work_function_eV": [4.41, 3.19], "mean_tensile_surface_stress_averaged_over_directions_N_per_m": 0.9, "outer_atoms_move_out_from_slab_middle_A": [{"Pd": -0.17}, {"Pd": -0.14, "Y": -0.1}]}, "ground_state": {"method": "r²SCAN", "program": "dft", "energy_above_hull_meV_per_atom": 0, "magnetic_order": "none"}, "notes_on_the_results": {"notes": ["Another cut of this face gives 1.63 J/m²."]}, "run_times": {"this_property": ["The learned potential PET-OMat, first guess at the structure, which DFT may not use (4 atoms): 10 s on 4 vCPUs (AMD EPYC).", "The learned potential PET-OMat, screening and relaxations of candidate slabs, 3 runs (at most 112 atoms): from 30 s (1 face) to 76 s (8 faces) on 16 vCPUs (AMD EPYC), summing to 2.4 min.", "r²SCAN relaxation in a fixed cell, 4 runs (cell with vacuum): from 14 s (28 atoms, 49 k-points, 3 steps) to 37 s (40 atoms, 35 k-points, 4 steps) on 16 vCPUs (AMD EPYC), summing to 95 s.", "r²SCAN single point, 4 runs (cell with vacuum): from 15 s (16 atoms, 196 k-points) to 59 s (40 atoms, 70 k-points) on 16 vCPUs (AMD EPYC), summing to 2.2 min.", "r²SCAN single point, 4 runs: from 19 s (4 atoms, 3,136 k-points) to 66 s (8 atoms, 1,610 k-points) on 4 vCPUs (AMD EPYC), summing to 2.7 min.", "Together these used 1.8 vCPU-hours.", "These runs were for 4 cuts of its faces together."]}}